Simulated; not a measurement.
{"formula": "PbSnSe2", "space_group": "P4/mmm", "property": "band gap", "method": {"name": "HSE06, without phonons or spin–orbit coupling, but for the values that name the coupling", "program": "dft", "known_error": "In our tests HSE06 closed several narrow gaps, of up to 0.3 eV, and an optical one of 0.75 eV. A zero can also be false where the real crystal has a lower symmetry."}, "notes": ["The calculation keeps the crystal's symmetry, so it could miss a gap that needs orbitals or charges to order, or atoms to pair."], "caution": "The crystal's structure or ground state is in some doubt; see the notes after the results.", "values": {"band_gap_eV": 0.0, "band_gap_with_spin_orbit_eV": 0.0}, "structure": {"cell": {"a": 4.291, "c": 6.069}, "sites": [["Pb", "1a", 0, 0, 0], ["Sn", "1d", 0.5, 0.5, 0.5], ["Se", "1b", 0, 0, 0.5], ["Se", "1c", 0.5, 0.5, 0]], "relaxed_in": "r²SCAN+rVV10", "starting_structure": "a calculated one from the Open Quantum Materials Database"}, "ground_state": {"method": "r²SCAN+rVV10", "program": "dft", "energy_above_hull_meV_per_atom": 28, "band_gap_eV": 0.0, "band_gap_with_spin_orbit_eV": 0.0, "magnetic_order": "none"}, "notes_on_the_results": {"notes": ["The bands touch, cross or nearly do, so any gap is under 0.05 eV.", "The band edges aren't followed once the gap has closed, so how far the bands overlap or have crossed is unknown.", "When HSE06 is made self-consistent with spin–orbit coupling, any gap is still under 0.05 eV.", "The remaining notes are on the crystal's structure and ground state.", "The ground state's bands, in r²SCAN+rVV10, touch or overlap only slightly, and that functional can close a real gap."]}, "run_times": {"this_property": ["HSE06 single point with band energies (4 atoms, 245 k-points, bands at 3 k-points): 20 s on 16 vCPUs (Intel Xeon).", "HSE06+SOC single point with band energies (4 atoms, 245 k-points, bands at 4 k-points): 4.8 min on 16 vCPUs (Intel Xeon).", "Together these used 81 vCPU-minutes."]}}